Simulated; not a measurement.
{"material": "ZrN on AlP(001)", "family": "semiconductors under one contact", "design": {"semiconductor": "AlP", "face": "(001)", "contact": "ZrN"}, "name": "ZrN on AlP(001)", "semiconductor": "AlP", "semiconductor_face": "(001)", "contact": "ZrN", "contact_structure": "rock salt", "contact_space_group": "Fm-3m", "spin": "none, so any magnetic order is left out", "terminating_element": null, "segregated_element": null, "method": "Periodic cells of alternating semiconductor and contact, each with two interfaces and its own orientation of the contact, which takes the strain. The learned potential PET-MAD chose each cell's endings and arrangement. Our DFT code then relaxed all but the semiconductor's middle in r²SCAN (PAW, 480 eV). A barrier joins r²SCAN's Fermi level to the bulk's HSE06 band edges through the electrostatic potential in that middle, with spin–orbit coupling in the valence edge. It and the interface energy are means of the cell's two interfaces. The interface energy is against the bulk semiconductor and the strained contact, whose strain energy is the learned potential's, at the chemical potentials given, which are in the middle of any range that is left free, and against the pure element for any added atoms. That with no reservoir has each cell at the potentials that favour it least, of those that the two crystals allow. A relaxation has settled once its forces are under 0.12 eV/Å and the next step promises under 0.03 eV, or once they are under 0.35 eV/Å and two steps have gained under 0.03 eV.", "check_against_measurements": {"summary": "The calculated electron barriers were compared with 84 published values, for cleanly laid metals and a few silicides on 16 semiconductors, and their difference between two semiconductors under one contact was 0.42 eV off (root mean square), or 0.38 eV without two partly finished cases. Diamond, SiC, GaN and ZnO were then set aside, as their barriers had been 0.6 to 1.2 eV off in separate checks of changing the contact, and on the other eleven it was 0.30 eV off, against 0.58 eV for predicting none, with barriers that were 0.16 eV too low on average, and nearly 0.4 eV on ZnS, ZnTe and CdTe. The difference between two contacts on one III–V crystal was worse than predicting none, and so was that between two nitrides or other such compounds on Si or Ge. On Ge, counting a later comparison, six of the seven contacts that were calculated under 0.35 eV measure 0.49 to 0.60. The ordered alloys, InAs, GaSb, AlSb, AlP, BP, BAs, BeTe, CdSe, the polar faces of CdS, compound contacts on any of these but Si and Ge, hole barriers, interface energies and the effect of changing the face are unchecked.", "properties": {"electron barrier": {"bar": "missed, with an error in a change of 0.42 eV, against a bar of 0.40 and 1.50 for predicting no change, once two partly finished cases are counted", "least_change_taken_as_resolved": "0.45 eV"}}, "failed": {"a barrier's change between two contacts on one III–V crystal": "an error in a change of 0.22 eV, against a bar of 0.40 and 0.17 for predicting no change", "a barrier's change between two nitrides or other such compounds on Si or Ge": "an error in a change of 0.36 eV, against a bar of 0.40 and 0.26 for predicting no change"}}, "notes": ["with one cell, the barrier is that of the arrangement found, and another search could give a different one", "every interface is clean and at 0 K; the search lets the outer 3 to 4 Å of each crystal mix, which for a reactive metal can take up most or all of the contact, as that may be only 11 Å thick", "the search is short and can miss the lowest arrangement, and the barriers have no image lowering or band bending", "the k-mesh is shifted to leave out the zone's centre, so states at a band's very edge aren't sampled; a negative barrier means that the Fermi level lies in the band, and its size is rough", "VASP supplied the band edges' small steps from the k-mesh to the true extrema, and the spin–orbit shift"], "electron_barrier_eV": 0.75, "hole_barrier_eV": 1.5, "hse06_band_gap_eV": 2.26, "interface_energy_J_per_m2": 1.56, "interface_energy_with_no_reservoir_J_per_m2": 1.9, "values_are": "means over the cells", "cells_without_a_result": 0, "barrier_standard_error_eV": 0.16, "barrier_standard_error_is": "from the difference between a cell's two interfaces", "chemical_potentials_against_the_elements_eV": {"Al": -0.75, "P": -0.75, "Zr": -1.94, "N": -1.94}, "cells": [{"contact_face": "(111)", "contact_strains_percent": [1.2, -2.6], "area_angstrom2": 44.9, "formula": "Al24N25P24Zr24", "electron_barrier_eV": 0.75, "hole_barrier_eV": 1.5, "interface_energy_J_per_m2": 1.56, "rough_electron_barriers_at_the_semiconductors_upper_and_lower_faces_from_the_field_in_its_middle_eV": [0.92, 0.59], "k_mesh": [6, 4, 1], "largest_force_eV_per_angstrom": 0.034, "relaxation_settled": true, "thickest_mixed_layer_angstrom": 0.0, "contact_atoms": 49, "contact_atoms_over_3.6_angstrom_from_the_semiconductors": 33, "structure_from_the_learned_potential": {"lattice_angstrom": [[3.869, 3.869, 0.0], [-7.738, 3.869, 0.0], [-0.898, -2.41, 35.696]], "species": ["Zr", "Zr", "Zr", "Zr", "Zr", "N", "N", "N", "N", "N", "Zr", "Zr", "Zr", "Zr", "P", "P", "P", "Al", "Al", "Al", "P", "P", "P", "Al", "Al", "Al", "P", "P", "P", "Al", "Al", "Al", "P", "P", "P", "Al", "Al", "Al", "P", "P", "P", "Al", "Al", "Al", "P", "P", "P", "Al", "Al", "Al", "P", "P", "P", "Al", "Al", "Al", "P", "P", "P", "Al", "Al", "Al", "N", "N", "N", "N", "N", "Zr", "Zr", "Zr", "Zr", "Zr", "N", "N", "N", "N", "N", "Zr", "Zr", "Zr", "Zr", "Zr", "N", "N", "N", "N", "N", "Zr", "Zr", "Zr", "Zr", "Zr", "N", "N", "N", "N", "N"], "cartesian_positions_angstrom": [[0.194, 1.42, -14.734], [-4.508, 6.112, -14.731], [-2.075, 3.839, -14.713], [0.938, 4.561, -14.667], [-5.242, 2.986, -14.663], [-3.374, 2.534, -13.531], [-2.72, 5.568, -13.397], [-0.335, 3.199, -13.389], [2.723, 4.052, -13.335], [-5.742, 4.802, -13.324], [-3.914, 4.237, -12.208], [-1.665, 1.995, -12.176], [-3.261, 7.377, -12.121], [1.392, 2.718, -12.078], [-3.772, 1.933, -10.476], [0.01, 1.615, -10.189], [-4.01, 5.819, -10.183], [-1.851, 5.826, -9.019], [-2.008, 1.927, -8.895], [1.877, 1.939, -8.754], [-1.912, 3.905, -7.594], [-5.782, 3.816, -7.516], [1.899, 3.903, -7.475], [-3.837, 3.872, -6.165], [0.005, -0.009, -6.149], [-0.032, 3.877, -6.136], [-3.869, 5.804, -4.788], [0.0, 1.935, -4.788], [0.0, 5.804, -4.788], [-1.935, 1.935, -3.42], [-1.935, 5.804, -3.42], [-5.804, 5.804, -3.42], [-1.935, 3.869, -2.052], [-5.804, 3.869, -2.052], [1.935, 3.869, -2.052], [0.0, 0.0, -0.684], [0.0, 3.869, -0.684], [-3.869, 3.869, -0.684], [0.0, 1.935, 0.684], [0.0, 5.804, 0.684], [-3.869, 5.804, 0.684], [-1.935, 5.804, 2.052], [1.935, 1.935, 2.052], [-1.935, 1.935, 2.052], [-5.804, 3.869, 3.42], [1.935, 3.869, 3.42], [-1.935, 3.869, 3.42], [0.0, 3.869, 4.788], [-3.869, 3.869, 4.788], [0.0, 0.0, 4.788], [0.003, 5.79, 6.167], [-3.877, 5.81, 6.148], [0.005, 1.94, 6.172], [-1.956, 5.732, 7.508], [1.949, 2.005, 7.534], [-1.929, 1.929, 7.545], [-5.719, 3.848, 8.79], [-1.988, 3.836, 8.955], [1.839, 3.914, 8.983], [0.088, 0.135, 10.011], [-3.943, 3.554, 10.391], [-0.253, 4.049, 10.624], [-0.653, 5.826, 11.489], [-4.002, 4.927, 11.731], [-7.191, 4.238, 11.764], [-1.55, 2.883, 11.808], [1.289, 3.561, 11.847], [-4.612, 6.763, 12.813], [0.11, 2.161, 12.902], [-2.2, 4.571, 12.902], [-5.335, 3.721, 12.941], [-2.894, 1.502, 12.929], [-2.773, 6.325, 14.246], [-5.83, 5.519, 14.249], [-3.477, 3.26, 14.251], [-1.167, 0.88, 14.274], [-0.382, 4.044, 14.294], [-4.023, 5.025, 15.626], [-0.921, 5.819, 15.638], [1.393, 3.476, 15.643], [-7.123, 4.235, 15.631], [-1.695, 2.73, 15.653], [-2.221, 4.512, 16.959], [0.872, 5.276, 16.95], [-4.557, 6.819, 16.969], [-5.326, 3.727, 16.968], [0.094, 2.175, 16.961], [-5.86, 5.516, 18.292], [-2.762, 6.289, 18.29], [-0.432, 3.98, 18.289], [-1.206, 0.878, 18.29], [-3.531, 3.205, 18.291], [-4.055, 4.968, 19.63], [-0.953, 5.767, 19.652], [1.358, 3.454, 19.648], [-7.179, 4.22, 19.631], [-1.712, 2.698, 19.634]]}, "structure_relaxed_in_r2scan": {"lattice_angstrom": [[3.869, 3.869, 0.0], [-7.738, 3.869, 0.0], [-0.876, -2.425, 35.639]], "species": ["Zr", "Zr", "Zr", "Zr", "Zr", "N", "N", "N", "N", "N", "Zr", "Zr", "Zr", "Zr", "P", "P", "P", "Al", "Al", "Al", "P", "P", "P", "Al", "Al", "Al", "P", "P", "P", "Al", "Al", "Al", "P", "P", "P", "Al", "Al", "Al", "P", "P", "P", "Al", "Al", "Al", "P", "P", "P", "Al", "Al", "Al", "P", "P", "P", "Al", "Al", "Al", "P", "P", "P", "Al", "Al", "Al", "N", "N", "N", "N", "N", "Zr", "Zr", "Zr", "Zr", "Zr", "N", "N", "N", "N", "N", "Zr", "Zr", "Zr", "Zr", "Zr", "N", "N", "N", "N", "N", "Zr", "Zr", "Zr", "Zr", "Zr", "N", "N", "N", "N", "N"], "cartesian_positions_angstrom": [[0.202, 1.441, -14.697], [-4.509, 6.15, -14.694], [-2.09, 3.862, -14.687], [0.928, 4.588, -14.646], [-5.24, 3.004, -14.653], [-3.379, 2.554, -13.517], [-2.737, 5.592, -13.409], [-0.34, 3.231, -13.42], [2.704, 4.101, -13.331], [-5.743, 4.827, -13.337], [-3.94, 4.263, -12.204], [-1.665, 2.025, -12.158], [-3.276, 7.399, -12.115], [1.383, 2.735, -12.083], [-3.784, 1.916, -10.486], [0.019, 1.64, -10.185], [-3.995, 5.833, -10.168], [-1.845, 5.831, -9.016], [-2.014, 1.911, -8.912], [1.882, 1.921, -8.759], [-1.912, 3.892, -7.604], [-5.781, 3.811, -7.512], [1.903, 3.891, -7.484], [-3.834, 3.872, -6.172], [0.003, -0.008, -6.154], [-0.03, 3.872, -6.149], [-3.869, 5.804, -4.788], [0.0, 1.935, -4.788], [0.0, 5.804, -4.788], [-1.935, 1.935, -3.42], [-1.935, 5.804, -3.42], [-5.804, 5.804, -3.42], [-1.935, 3.869, -2.052], [-5.804, 3.869, -2.052], [1.935, 3.869, -2.052], [0.0, 0.0, -0.684], [0.0, 3.869, -0.684], [-3.869, 3.869, -0.684], [0.0, 1.935, 0.684], [0.0, 5.804, 0.684], [-3.869, 5.804, 0.684], [-1.935, 5.804, 2.052], [1.935, 1.935, 2.052], [-1.935, 1.935, 2.052], [-5.804, 3.869, 3.42], [1.935, 3.869, 3.42], [-1.935, 3.869, 3.42], [0.0, 3.869, 4.788], [-3.869, 3.869, 4.788], [0.0, 0.0, 4.788], [0.002, 5.79, 6.164], [-3.878, 5.808, 6.145], [0.004, 1.938, 6.168], [-1.958, 5.73, 7.514], [1.947, 1.993, 7.534], [-1.93, 1.917, 7.548], [-5.712, 3.843, 8.804], [-1.991, 3.826, 8.954], [1.838, 3.899, 8.986], [0.088, 0.106, 10.027], [-3.933, 3.548, 10.402], [-0.252, 4.036, 10.624], [-0.644, 5.823, 11.487], [-3.997, 4.932, 11.734], [-7.202, 4.235, 11.775], [-1.546, 2.884, 11.822], [1.272, 3.56, 11.864], [-4.605, 6.751, 12.82], [0.115, 2.153, 12.899], [-2.198, 4.576, 12.894], [-5.343, 3.726, 12.944], [-2.897, 1.496, 12.917], [-2.765, 6.317, 14.233], [-5.845, 5.538, 14.241], [-3.472, 3.247, 14.25], [-1.179, 0.905, 14.27], [-0.389, 4.057, 14.303], [-4.022, 5.034, 15.57], [-0.925, 5.832, 15.619], [1.4, 3.48, 15.621], [-7.118, 4.233, 15.586], [-1.693, 2.741, 15.643], [-2.219, 4.524, 16.939], [0.876, 5.284, 16.925], [-4.543, 6.826, 16.966], [-5.318, 3.746, 16.955], [0.097, 2.175, 16.937], [-5.859, 5.529, 18.248], [-2.756, 6.29, 18.255], [-0.41, 3.99, 18.26], [-1.205, 0.911, 18.263], [-3.52, 3.213, 18.262], [-4.058, 4.978, 19.575], [-0.963, 5.795, 19.614], [1.389, 3.449, 19.606], [-7.161, 4.225, 19.573], [-1.698, 2.71, 19.592]]}}], "notes_on_the_results": {"notes": ["the search could add or remove atoms at the chemical potentials given, as if from a reservoir, and the interface energy includes what that gained; had the two crystals been their only source, with pure elements left over, the same cells would give 1.90 J/m², or less if those elements reacted in turn"]}, "run_times": ["structure search with the learned potential PET-MAD, 5 runs (97 to 201 atoms): 529 to 1,303 s each on 16 vCPUs (AMD EPYC).", "r²SCAN relaxation in our DFT code (97 atoms): 102 s on 16 vCPUs (AMD EPYC).", "r²SCAN single point in our DFT code (97 atoms): 176 s on 16 vCPUs (AMD EPYC)."]}